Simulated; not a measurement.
{"formula": "Rb4GeSiS6", "space_group": "Cm", "property": "relaxed structure and formation energy", "method": {"name": "r²SCAN+rVV10", "program": "dft"}, "notes": ["A learned potential took the relaxation's first steps, and DFT finished it. No distortion of lower symmetry was looked for, except any that an order of spins or orbitals brings, so the crystal may be unstable against one.", "The hull is built from a list of measured and predicted phases of these elements, in the same method. Most of those were relaxed by a learned potential and then loosely by DFT, which in a few left the potential's cell as it was.", "A label such as Rb1 counts that element's sites, in the structure's order.", "Our list of phases has no other structure of this formula, so none was compared.", "The gap in r²SCAN+rVV10 is typically 20 to 30% too narrow, by our tests."], "values": {"formation_energy_eV_per_atom": -1.222, "energy_above_hull_meV_per_atom": 1, "cohesive_energy_eV_per_atom": 3.78, "band_gap_eV": 2.78, "gap_is_direct": false, "least_direct_gap_eV": 2.86, "density_g_per_cm3": 2.98, "volume_Å3_per_atom": 29.49, "magnetic_order": "none", "dimensions_of_bonding": 3, "is_polar": true, "nearest_neighbours_Å": {"Si–S": 2.08, "Ge–S": 2.15, "Rb–S": 3.24}, "neighbours": {"Rb1 and Rb2": "7 S at 3.24 to 3.48 Å", "Rb3": "7 S at 3.34 to 3.84 Å [2 more S at 4.20 Å]", "Rb4": "7 S at 3.33 to 3.74 Å [2 more S at 4.23 Å]", "Ge": "4 S (1 at 2.15, 1 at 2.16 and 2 at 2.29 Å) [GeS₄ tetrahedron, angles 92 to 118°]", "Si": "4 S (2 at 2.08 and 2 at 2.21 Å) [SiS₄ tetrahedron, angles 96 to 117°]", "S1 and S2": "1 Si at 2.08 Å and 5 Rb at 3.26 to 3.50 Å", "S3 and S4": "1 Ge at 2.15 to 2.16 Å and 5 Rb at 3.24 to 3.45 Å", "S5": "1 Si at 2.21 Å, 1 Ge at 2.29 Å (Si–S–Ge 86°) and 4 Rb at 3.43 to 3.84 Å"}, "shortest_distances_of_other_pairs_Å": {"Ge–Si": 3.07, "Rb–Si": 3.86, "Rb–Ge": 3.87}, "lowest_mixture_of_other_formulas": [{"formula": "Rb2GeS3", "space_group": "C2/m", "share_of_atoms": 0.5, "formation_energy_eV_per_atom": -1.125, "structure_is_from": "the Materials Project"}, {"formula": "Rb2SiS3", "space_group": "C2/m", "share_of_atoms": 0.5, "formation_energy_eV_per_atom": -1.32, "structure_is_from": "the Materials Project"}], "energy_above_that_mixture_meV_per_atom": 1}, "structure": {"cell": {"a": 13.233, "b": 6.842, "c": 9.531, "beta": 124.89}, "sites": [["Rb", "2a", 0, 0, 0], ["Rb", "2a", 0.163, 0, 0.724], ["Rb", "2a", 0.3842, 0, 0.5462], ["Rb", "2a", 0.7752, 0, 0.1757], ["Ge", "2a", 0.6974, 0, 0.5452], ["Si", "2a", 0.4621, 0, 0.18], ["S", "2a", 0.2893, 0, 0.1367], ["S", "2a", 0.4677, 0, 0.9668], ["S", "2a", 0.6912, 0, 0.766], ["S", "2a", 0.8755, 0, 0.5858], ["S", "4b", 0.0746, 0.2593, 0.3556]], "relaxed_in": "r²SCAN+rVV10", "before_relaxation": {"source": "a calculated one from the Open Quantum Materials Database", "space_group": "P1", "cell": {"a": 6.946, "b": 7.595, "c": 8.753, "alpha": 86.34, "beta": 66.7, "gamma": 63.21}, "sites": [["Rb", "1a", 0, 0, 0], ["Rb", "1a", 0.1622, 0.2309, 0.4488], ["Rb", "1a", 0.3993, 0.3669, 0.8209], ["Rb", "1a", 0.5626, 0.5992, 0.2653], ["Ge", "1a", 0.8463, 0.8501, 0.453], ["Si", "1a", 0.7188, 0.742, 0.813], ["S", "1a", 0.0206, 0.79, 0.6405], ["S", "1a", 0.0659, 0.6222, 0.2342], ["S", "1a", 0.5082, 0.9607, 0.0233], ["S", "1a", 0.5411, 0.794, 0.6403], ["S", "1a", 0.7172, 0.1614, 0.4125], ["S", "1a", 0.8403, 0.4443, 0.8561]]}}, "notes_on_the_results": {"notes": ["The crystal's relaxation began in space group P1 with 12 atoms in the primitive cell, and ended within 0.03 Å of the higher symmetry of space group Cm.", "Through its 4 S, Ge shares an edge with 1 Si. Through its 4 S, Si shares an edge with 1 Ge. That count leaves out Rb.", "The formation energy is relative to bcc Rb, diamond Ge, diamond Si and orthorhombic S₈.", "The relaxed crystal is itself among the listed phases, one from OQMD.", "No moments survive from a start with parallel spins.", "The band gap is indirect, from Γ to the zone-boundary point k = (1, 0, −0.5). The least direct gap lies at the zone-boundary point k = (1, 0, −0.5). Here k is in the reciprocal axes of the conventional cell."], "on_the_method": {"known_error": "On compounds with a large volume per atom in our tests, it missed measured formation enthalpies by 0.06 eV per atom and volumes by 1.7% on average. Its competing phases and elements may have used any of our builds. Put on one zero, their energies agreed within 0.13 meV per atom in nine of ten, but about one magnetic run in fifty ended in another state."}}, "run_times": {"relaxation_and_ground_state": ["The learned potential PET-MAD, first guess at the structure, which DFT may not use (12 atoms): 11 s on 4 vCPUs (Intel Xeon).", "r²SCAN+rVV10 single point (12 atoms, 36 k-points, spin-polarised): 6 s on 16 vCPUs (AMD EPYC).", "r²SCAN+rVV10 relaxation, 2 runs (12 atoms): 10 s (36 k-points, 9 steps) and 12 s (120 k-points, 2 steps) on 16 vCPUs (AMD EPYC).", "r²SCAN+rVV10 single point with band energies, 2 runs (12 atoms, 36 k-points): 8 s (bands at 14 k-points) and 11 s (bands at 125 k-points) on 16 vCPUs (AMD EPYC).", "Together these used 13 vCPU-minutes."]}}